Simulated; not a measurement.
{"formula": "BaFe2(PO4)2", "space_group": "P1", "property": "infrared spectrum", "method": {"name": "r²SCAN+U (U = 2.5 eV on Fe), from the harmonic vibrations at Γ and the Born charges, with those charges from Berry phases, and with the electronic permittivity in HSE06", "program": "dft", "known_error": "In our tests of r²SCAN on 200 measured infrared and Raman lines of 41 crystals, half of the frequencies were within 1.6% and nine in ten within 7%, soft ones worst, but no intensity was compared with a measurement; none of those tests was on a magnet."}, "notes": ["In our tests HSE06's electronic permittivity was 5% below the measured one in MnO, and 7 to 25% below PBEsol+U's in four oxides.", "By symmetry, the optical modes are 36A, seen in both Raman and infrared spectra.", "Only a few kinds of bond are examined in naming a mode's motion, so it may also stretch others.", "The lines are at their harmonic, transverse frequencies. Stability away from Γ wasn't calculated. Intensities are areas, averaged over directions and for a mole of the formula as it's written. A relative one has the largest as 100. Only the main shares of the kinetic energy are given.", "The remaining notes are on the crystal's structure and ground state.", "In our tests on oxides, the gap in r²SCAN with a U missed measured ones by 0.5 eV on average, and was about as often too wide as too narrow.", "r²SCAN+U can choose the wrong magnetic order, or give one to a crystal that really has none.", "With a U, an order of the d orbitals can distort a crystal far more than it really does."], "values": {"infrared_active_lines": 36, "strongest_line_cm-1": 1088, "its_intensity_km_per_mol": 1513, "total_intensity_km_per_mol": 8572, "highest_polar_longitudinal_frequency_cm-1": 1171, "lines": [{"frequency_cm-1": 83, "symmetry": "A", "relative_intensity": 2, "raman_active": true, "kinetic_energy": "Ba 66%, Fe 17%"}, {"frequency_cm-1": 84, "symmetry": "A", "relative_intensity": 3, "raman_active": true, "kinetic_energy": "Ba 66%, Fe 16%"}, {"frequency_cm-1": 98, "symmetry": "A", "relative_intensity": 10, "raman_active": true, "kinetic_energy": "Ba 67%, O 20%"}, {"frequency_cm-1": 133, "symmetry": "A", "relative_intensity": 1, "raman_active": true, "kinetic_energy": "Fe 50%, O 38%"}, {"frequency_cm-1": 151, "symmetry": "A", "relative_intensity": 0, "raman_active": true, "kinetic_energy": "Fe 83%, O 16%"}, {"frequency_cm-1": 162, "symmetry": "A", "relative_intensity": 0, "raman_active": true, "kinetic_energy": "O 50%, Fe 44%"}, {"frequency_cm-1": 172, "symmetry": "A", "relative_intensity": 2, "raman_active": true, "kinetic_energy": "O 76%, P 19%", "motion": "shifts PO₄ groups"}, {"frequency_cm-1": 181, "symmetry": "A", "relative_intensity": 0, "raman_active": true, "kinetic_energy": "O 73%, Fe 19%", "motion": "turns PO₄ groups"}, {"frequency_cm-1": 187, "symmetry": "A", "relative_intensity": 5, "raman_active": true, "kinetic_energy": "O 83%"}, {"frequency_cm-1": 190, "symmetry": "A", "relative_intensity": 4, "raman_active": true, "kinetic_energy": "O 89%", "motion": "turns PO₄ groups"}, {"frequency_cm-1": 229, "symmetry": "A", "relative_intensity": 29, "raman_active": true, "kinetic_energy": "Fe 51%, O 40%", "motion": "stretches Fe–O"}, {"frequency_cm-1": 237, "symmetry": "A", "relative_intensity": 3, "raman_active": true, "kinetic_energy": "O 62%, Fe 34%"}, {"frequency_cm-1": 248, "symmetry": "A", "relative_intensity": 33, "raman_active": true, "kinetic_energy": "Fe 57%, O 35%"}, {"frequency_cm-1": 254, "symmetry": "A", "relative_intensity": 3, "raman_active": true, "kinetic_energy": "O 53%, Fe 44%"}, {"frequency_cm-1": 264, "symmetry": "A", "relative_intensity": 0, "raman_active": true, "kinetic_energy": "O 59%, P 39%", "motion": "shifts PO₄ groups"}, {"frequency_cm-1": 308, "symmetry": "A", "relative_intensity": 19, "raman_active": true, "kinetic_energy": "Fe 67%, O 21%", "motion": "stretches Fe–O"}, {"frequency_cm-1": 349, "symmetry": "A", "relative_intensity": 0, "raman_active": true, "kinetic_energy": "O 90%", "motion": "turns PO₄ groups"}, {"frequency_cm-1": 384, "symmetry": "A", "relative_intensity": 0, "raman_active": true, "kinetic_energy": "O 100%", "motion": "turns PO₄ groups"}, {"frequency_cm-1": 418, "symmetry": "A", "relative_intensity": 0, "raman_active": true, "kinetic_energy": "O 99%", "motion": "bends PO₄ groups"}, {"frequency_cm-1": 428, "symmetry": "A", "relative_intensity": 0, "raman_active": true, "kinetic_energy": "O 99%", "motion": "bends PO₄ groups"}, {"frequency_cm-1": 438, "symmetry": "A", "relative_intensity": 1, "raman_active": true, "kinetic_energy": "O 98%", "motion": "bends PO₄ groups"}, {"frequency_cm-1": 451, "symmetry": "A", "relative_intensity": 3, "raman_active": true, "kinetic_energy": "O 97%", "motion": "bends PO₄ groups"}, {"frequency_cm-1": 509, "symmetry": "A", "relative_intensity": 20, "raman_active": true, "kinetic_energy": "O 76%, P 24%", "motion": "bends PO₄ groups"}, {"frequency_cm-1": 557, "symmetry": "A", "relative_intensity": 0, "raman_active": true, "kinetic_energy": "O 85%", "motion": "bends PO₄ groups"}, {"frequency_cm-1": 574, "symmetry": "A", "relative_intensity": 20, "raman_active": true, "kinetic_energy": "O 71%, P 29%", "motion": "bends PO₄ groups"}, {"frequency_cm-1": 582, "symmetry": "A", "relative_intensity": 18, "raman_active": true, "kinetic_energy": "O 71%, P 29%", "motion": "bends PO₄ groups"}, {"frequency_cm-1": 586, "symmetry": "A", "relative_intensity": 2, "raman_active": true, "kinetic_energy": "O 70%, P 29%", "motion": "bends PO₄ groups"}, {"frequency_cm-1": 591, "symmetry": "A", "relative_intensity": 0, "raman_active": true, "kinetic_energy": "O 69%, P 29%", "motion": "bends PO₄ groups"}, {"frequency_cm-1": 914, "symmetry": "A", "relative_intensity": 64, "raman_active": true, "kinetic_energy": "O 73%, P 27%", "motion": "stretches P–O"}, {"frequency_cm-1": 931, "symmetry": "A", "relative_intensity": 49, "raman_active": true, "kinetic_energy": "O 84%, P 16%", "motion": "stretches P–O"}, {"frequency_cm-1": 938, "symmetry": "A", "relative_intensity": 67, "raman_active": true, "kinetic_energy": "O 59%, P 41%", "motion": "stretches P–O antisymmetrically"}, {"frequency_cm-1": 946, "symmetry": "A", "relative_intensity": 10, "raman_active": true, "kinetic_energy": "O 96%", "motion": "stretches P–O"}, {"frequency_cm-1": 947, "symmetry": "A", "relative_intensity": 30, "raman_active": true, "kinetic_energy": "O 62%, P 38%", "motion": "stretches P–O antisymmetrically"}, {"frequency_cm-1": 956, "symmetry": "A", "relative_intensity": 62, "raman_active": true, "kinetic_energy": "O 59%, P 41%", "motion": "stretches P–O antisymmetrically"}, {"frequency_cm-1": 1088, "symmetry": "A", "relative_intensity": 100, "raman_active": true, "kinetic_energy": "O 60%, P 40%", "motion": "stretches P–O antisymmetrically"}, {"frequency_cm-1": 1168, "symmetry": "A", "relative_intensity": 0, "raman_active": true, "kinetic_energy": "O 56%, P 44%", "motion": "stretches P–O antisymmetrically"}]}, "structure": {"cell": {"a": 4.882, "b": 4.886, "c": 8.27, "alpha": 73.25, "beta": 73.7, "gamma": 60.16}, "sites": [["Ba", "1a", 0, 0, 0], ["Fe", "1a", 0.1728, 0.1665, 0.4898], ["Fe", "1a", 0.8265, 0.8405, 0.5106], ["P", "1a", 0.4232, 0.4301, 0.7279], ["P", "1a", 0.5822, 0.5793, 0.2728], ["O", "1a", 0.1552, 0.4438, 0.6528], ["O", "1a", 0.2579, 0.853, 0.3394], ["O", "1a", 0.3497, 0.3614, 0.9215], ["O", "1a", 0.4347, 0.7568, 0.6679], ["O", "1a", 0.5769, 0.2495, 0.3419], ["O", "1a", 0.6369, 0.6411, 0.0791], ["O", "1a", 0.7536, 0.1609, 0.665], ["O", "1a", 0.8579, 0.5733, 0.3352]], "relaxed_in": "r²SCAN+U (U = 2.5 eV on Fe)", "starting_structure": "a calculated one from the Materials Project"}, "ground_state": {"method": "r²SCAN+U", "program": "dft", "energy_above_hull_meV_per_atom": 0, "magnetic_order": "antiferromagnetic"}, "notes_on_the_results": {"notes": ["The Born charges, as means over directions and each element's atoms, are 2.77 for Ba, 2.33 for Fe, 3.58 for P and −1.82 for O. A line's dipole needn't follow from the mean Born charges, since their principal values run from 1.96 to 2.89 for Fe and from −2.90 to −1.21 for O.", "The remaining notes are on the crystal's structure and ground state.", "The crystal's relaxation began in space group P-1 with 13 atoms in the primitive cell, and didn't keep that symmetry."]}, "run_times": {"this_property": ["r²SCAN+U finite-difference Γ-point phonons with their ground state (26 atoms, 36 k-points, spin-polarised): 41 min on 16 vCPUs (AMD EPYC).", "r²SCAN+U single point with Berry-phase polarisation, 79 runs (26 atoms, 45 k-points, spin-polarised): 19 to 93 s each on 16 vCPUs, summing to 39 min.", "HSE06 single point (26 atoms, 12 k-points, spin-polarised): 6.5 min on 16 vCPUs (AMD EPYC).", "HSE06 DFPT permittivity and Born charges with their ground state (26 atoms, 12 k-points, further k-points of its own for the field's response, spin-polarised): 5.0 min on 32 vCPUs (Intel Xeon).", "Together these used 26 vCPU-hours."]}}